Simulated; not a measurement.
{"material": "amorphous SiO₂/largely crystalline HfO₂ with an oxide layer of 50% Ce and 50% Gd", "family": "dipole layers between amorphous silica and largely crystalline hafnia", "design": {"dopant": "Ce", "codopant": "Gd", "share": 50}, "added_cations_1e14_per_cm2": {"Ce": 3.63, "Gd": 3.63}, "method": "Learned potentials made this structure. NEP89 quenched the two films, and PET-MAD relaxed them, and then, with every mass set to 25 u, melted the middle of the stack at 5000 K, held it at 3200 K for 4.5 ps, cooled it to 1400 K in 9 ps and then to 100 K, and relaxed it. r²SCAN in VASP at 420 eV (PAW, Γ point, dipole correction) then relaxed it for up to 12 steps, towards 0.12 eV/Å. Atoms tagged 0 stayed where the potentials put them, and those tagged 2 moved as one body. A threshold shift is the vacuum step of a blank, which is the same stack with a layer of HfO₂, less this stack's. The learned potential is poor for open 4f shells, so it melted Y in place of Gd, and only the DFT relaxation tells the two apart. There Gd is trivalent, with its 4f electrons held in the core, so their levels are left out of the gap. Our DFT code has no PAW file of Eu, Gd or Yb with 4f in the core, so VASP calculated these cells. The undoped ones are our DFT code's.", "check_against_measurements": "This method missed its check: for six elements, differences between mean shifts were 0.32 V off, where 0.25 was allowed and predicting no change gives 0.44. That supports a large change's direction, and not its size. The other quantities are unchecked. No measured shift was compared for Ce. Measured with Gd alone, in other stacks: about −0.35 V from a cap of unknown dose, though +0.11 V without the gate's silicon overlayer (Caraveo-Frescas et al., Applied Physics Letters, 2012).", "limits": "There is no silicon channel, gate metal or fixed charge, and the layer was put at the interface by hand. The potentials have no explicit long-range electrostatics. PET-MAD's energies favour large dipoles more than r²SCAN's do, so it probably exaggerates differences between layers. The slab's free faces can set its gap. The melt's height is fixed by an assumed volume for each oxide, which the added thickness mostly repeats.", "note": "This is one small glass. Its step scatters from glass to glass by 0.6 to 1.2 V, depending on the layer, so only the mean of many is a prediction. A state's shares are of its weight inside VASP's PAW spheres, and another division would give other shares.", "zero_of_the_shifts": "The blank only adds HfO₂ to HfO₂, which should shift nothing, yet its vacuum step lies 0.26 ± 0.05 V from that of the stack with no layer, for an unknown cause. So the zero of these shifts is unsure by about that much, and those from the blank were mostly more negative than the measured ones.", "threshold_shift_of_all_cells_V": {"mean": -0.372, "standard_error": 0.061, "cells": 125, "mean_from_the_stack_with_no_layer": -0.116}, "r2SCAN": {"vacuum_step_hafnia_less_silica_eV": -1.148, "slab_gap_eV": 1.448, "highest_filled_state_shares": {"O": 0.86, "Si": 0.0, "Hf": 0.09, "Ce": 0.01, "Gd": 0.04}, "lowest_empty_state_shares": {"O": 0.01, "Si": 0.0, "Hf": 0.0, "Ce": 0.99, "Gd": 0.0}, "threshold_shift_V": -0.46, "largest_force_left_eV_per_angstrom": 0.185, "dopants": {"Ce": {"effective_coordination_number": 5.1, "oxygen_bond_angstrom": 2.218, "share_of_its_oxygens_on_Si": 0.32, "share_of_its_oxygens_on_Hf": 0.68}, "Gd": {"effective_coordination_number": 5.32, "oxygen_bond_angstrom": 2.276, "share_of_its_oxygens_on_Si": 0.48, "share_of_its_oxygens_on_Hf": 0.57}}, "Si_O_Si_bridges": 41, "oxygens_on_one_Si": 14, "O_O_bonds": 0}, "structure_from_the_learned_potentials": {"cell_angstrom": [10.5, 10.5, 29.0], "elements": "O O O Si O Si O Si O O O Si Si O Si O Si O O Si O O O Si Si O O O Si Si O Si O Si O Si O Si O Si O O Si O Si O O O O Si O O O O O O O O O O Si O Si O Si O O O O O Si O Hf Hf O Hf O O O O O O Hf O Hf Hf O Hf O Hf O O O O O Hf Hf Hf O O Hf O Hf O O O O Hf Hf O O O Hf O O O Hf O O Hf O O O Hf O O O O O O Hf O Hf O O O Hf O O Hf O O Hf O O O O O Ce Gd O Ce O Ce Ce O Gd O O O Gd O Gd O O O", "tags": "1110100110100011111010010000001110010101011001001011010100111100100011102221121221221211112211121112121211212121221211222122212121112122121212211111111111111111111111", "positions_angstrom": [[2.541, 5.884, 9.77], [2.157, 10.251, 9.852], [4.664, 0.232, 9.631], [3.048, 6.274, 8.287], [5.37, 5.647, 9.717], [3.704, 4.766, 5.822], [3.866, 1.414, 7.332], [3.501, 10.494, 10.698], [8.663, 8.081, 11.07], [5.513, 8.206, 5.207], [6.299, 6.508, 14.695], [8.765, 9.824, 6.14], [5.03, 0.634, 8.149], [2.208, 0.648, 5.383], [3.665, 8.851, 13.197], [3.778, 9.168, 11.571], [5.603, 7.059, 8.87], [6.518, 7.951, 12.52], [8.229, 1.862, 9.77], [8.962, 6.721, 6.331], [5.93, 5.42, 12.268], [8.94, 5.704, 7.611], [10.147, 10.12, 5.295], [5.269, 4.652, 11.011], [7.987, 1.631, 8.126], [7.657, 6.452, 5.36], [0.04, 3.918, 8.768], [5.44, 9.821, 7.258], [5.764, 9.775, 5.651], [8.961, 4.293, 8.407], [10.068, 10.015, 12.31], [7.124, 8.609, 11.163], [10.317, 2.67, 11.19], [3.611, 1.467, 5.732], [2.461, 5.691, 5.219], [5.745, 6.72, 13.218], [8.666, 0.412, 7.33], [9.393, 8.869, 16.301], [1.766, 6.825, 7.466], [0.87, 10.409, 8.894], [6.324, 6.992, 7.405], [8.155, 4.484, 9.793], [2.859, 2.816, 11.763], [6.371, 1.542, 8.199], [6.106, 6.777, 5.799], [3.452, 1.291, 11.688], [8.414, 3.063, 7.477], [5.112, 5.533, 5.396], [0.757, 7.889, 11.173], [1.471, 6.856, 5.857], [6.366, 8.075, 9.827], [10.139, 9.687, 9.642], [4.819, 0.511, 5.055], [3.843, 4.149, 11.668], [8.879, 8.308, 6.736], [6.016, 3.273, 10.605], [3.632, 4.993, 7.442], [3.628, 3.132, 5.409], [2.106, 8.921, 13.57], [2.118, 2.998, 10.322], [10.037, 8.924, 11.08], [1.693, 0.622, 20.28], [1.202, 9.896, 5.802], [1.726, 8.403, 5.322], [7.635, 3.169, 10.591], [1.096, 9.805, 7.406], [4.09, 7.516, 8.485], [7.354, 10.024, 5.323], [7.087, 10.183, 11.321], [0.541, 1.482, 8.812], [0.606, 2.782, 9.789], [10.402, 6.494, 5.589], [4.141, 9.372, 23.511], [9.397, 9.368, 23.523], [5.287, 0.62, 23.945], [8.263, 9.343, 19.785], [1.594, 7.579, 20.27], [0.361, 2.368, 22.126], [1.537, 9.191, 18.209], [5.613, 5.871, 22.126], [5.283, 4.122, 23.94], [1.788, 1.198, 15.818], [4.137, 5.869, 23.51], [8.143, 2.368, 21.94], [5.826, 0.843, 18.626], [1.478, 0.62, 22.408], [7.192, 2.392, 18.248], [0.486, 4.159, 18.138], [9.876, 2.051, 14.008], [8.256, 5.768, 19.705], [0.364, 9.369, 22.128], [8.139, 5.871, 21.939], [1.633, 5.911, 18.289], [2.084, 4.119, 20.213], [7.115, 4.146, 20.3], [1.473, 7.618, 22.404], [8.448, 2.44, 19.8], [2.318, 3.044, 15.386], [4.509, 5.632, 18.687], [2.847, 0.624, 23.883], [9.96, 3.714, 12.937], [0.04, 7.614, 23.938], [2.952, 5.995, 19.812], [5.283, 7.62, 23.941], [4.096, 7.84, 19.846], [6.981, 0.702, 20.331], [8.101, 0.62, 23.901], [5.623, 7.475, 18.542], [4.138, 2.369, 23.513], [3.985, 3.574, 16.129], [2.886, 5.866, 21.921], [9.709, 2.43, 17.692], [1.474, 4.118, 22.405], [2.892, 9.38, 21.923], [7.263, 3.906, 15.985], [5.618, 9.372, 22.131], [2.979, 2.236, 19.81], [9.563, 5.726, 17.948], [2.844, 4.121, 23.879], [9.395, 2.365, 23.522], [0.358, 5.866, 22.122], [4.002, 0.278, 19.269], [8.098, 7.62, 23.896], [6.729, 4.12, 22.422], [0.04, 4.116, 23.94], [7.461, 0.626, 14.449], [2.891, 2.367, 21.922], [9.443, 0.601, 19.664], [2.844, 7.622, 23.873], [9.438, 7.564, 19.846], [0.298, 7.461, 18.357], [6.068, 0.816, 16.655], [9.392, 5.866, 23.522], [6.681, 9.397, 18.55], [8.097, 4.119, 23.896], [8.147, 9.377, 21.94], [2.752, 9.334, 19.822], [0.044, 0.617, 23.943], [6.97, 7.51, 20.285], [6.733, 0.621, 22.425], [1.778, 2.473, 18.245], [5.617, 2.37, 22.132], [6.728, 7.621, 22.423], [9.961, 10.281, 15.746], [4.61, 9.756, 14.056], [9.671, 4.063, 19.821], [2.136, 2.821, 13.252], [4.126, 7.203, 13.182], [2.113, 6.479, 11.733], [5.555, 4.072, 17.549], [9.347, 9.202, 17.926], [8.0, 1.926, 15.951], [10.401, 7.611, 16.302], [8.211, 5.922, 15.74], [0.49, 0.671, 17.881], [4.947, 8.202, 16.922], [8.338, 0.88, 12.504], [9.078, 5.105, 14.113], [8.056, 3.12, 12.151], [4.716, 2.654, 19.02], [6.038, 9.42, 15.542], [0.891, 4.118, 16.167], [0.9, 0.176, 14.091], [8.008, 8.358, 15.705], [7.014, 6.009, 18.004], [0.871, 5.096, 12.457]]}, "structure_after_r2SCAN": {"cell_angstrom": [10.5, 10.5, 29.0], "elements": "O O O Si O Si O Si O O O Si Si O Si O Si O O Si O O O Si Si O O O Si Si O Si O Si O Si O Si O Si O O Si O Si O O O O Si O O O O O O O O O O Si O Si O Si O O O O O Si O Hf Hf O Hf O O O O O O Hf O Hf Hf O Hf O Hf O O O O O Hf Hf Hf O O Hf O Hf O O O O Hf Hf O O O Hf O O O Hf O O Hf O O O Hf O O O O O O Hf O Hf O O O Hf O O Hf O O Hf O O O O O Ce Gd O Ce O Ce Ce O Gd O O O Gd O Gd O O O", "tags": "1110100110100011111010010000001110010101011001001011010100111100100011102221121221221211112211121112121211212121221211222122212121112122121212211111111111111111111111", "positions_angstrom": [[2.611, 5.838, 9.775], [2.098, 10.115, 9.853], [4.632, 0.231, 9.617], [3.048, 6.274, 8.287], [5.335, 5.521, 9.584], [3.704, 4.766, 5.822], [3.866, 1.414, 7.332], [3.474, 10.365, 10.64], [8.657, 7.968, 11.099], [5.513, 8.206, 5.207], [6.443, 6.283, 14.602], [8.765, 9.824, 6.14], [5.03, 0.634, 8.149], [2.208, 0.648, 5.383], [3.671, 8.709, 13.073], [3.85, 9.009, 11.441], [5.589, 6.991, 8.857], [6.544, 7.985, 12.621], [8.239, 1.881, 9.772], [8.962, 6.721, 6.331], [5.953, 5.445, 12.089], [8.94, 5.704, 7.611], [10.147, 10.12, 5.295], [5.249, 4.588, 10.918], [7.987, 1.631, 8.126], [7.657, 6.452, 5.36], [0.04, 3.918, 8.768], [5.44, 9.821, 7.258], [5.764, 9.775, 5.651], [8.961, 4.293, 8.407], [10.261, 9.861, 12.143], [7.133, 8.531, 11.176], [10.386, 2.501, 11.141], [3.611, 1.467, 5.732], [2.461, 5.691, 5.219], [5.827, 6.62, 13.186], [8.666, 0.412, 7.33], [9.657, 8.855, 15.84], [1.766, 6.825, 7.466], [0.831, 10.354, 8.883], [6.324, 6.992, 7.405], [8.151, 4.515, 9.78], [2.864, 2.725, 11.719], [6.371, 1.542, 8.199], [6.106, 6.777, 5.799], [3.303, 1.118, 11.68], [8.414, 3.063, 7.477], [5.112, 5.533, 5.396], [0.71, 7.635, 10.92], [1.471, 6.856, 5.857], [6.338, 7.906, 9.915], [10.069, 9.599, 9.562], [4.819, 0.511, 5.055], [3.892, 4.017, 11.64], [8.879, 8.308, 6.736], [6.037, 3.215, 10.578], [3.632, 4.993, 7.442], [3.628, 3.132, 5.409], [2.078, 8.622, 13.272], [2.169, 2.913, 10.249], [10.066, 8.743, 10.962], [2.022, 0.631, 19.705], [1.202, 9.896, 5.802], [1.726, 8.403, 5.322], [7.642, 3.213, 10.586], [1.096, 9.805, 7.406], [4.09, 7.516, 8.485], [7.354, 10.024, 5.323], [7.115, 10.107, 11.188], [0.532, 1.434, 8.775], [0.645, 2.739, 9.728], [10.402, 6.494, 5.589], [4.5, 9.358, 22.962], [9.757, 9.354, 22.974], [5.647, 0.606, 23.396], [8.592, 9.319, 19.284], [1.944, 7.568, 19.746], [0.721, 2.354, 21.577], [1.867, 9.144, 17.718], [5.973, 5.857, 21.577], [5.643, 4.108, 23.391], [2.05, 0.999, 15.577], [4.496, 5.855, 22.961], [8.503, 2.354, 21.391], [6.146, 0.802, 18.13], [1.838, 0.606, 21.859], [7.538, 2.296, 17.746], [0.823, 4.15, 17.787], [10.016, 2.017, 13.852], [8.592, 5.76, 19.231], [0.724, 9.355, 21.578], [8.498, 5.857, 21.39], [1.97, 5.912, 17.79], [2.372, 4.099, 19.651], [7.445, 4.129, 19.738], [1.833, 7.604, 21.855], [8.803, 2.408, 19.279], [2.566, 2.92, 15.343], [4.869, 5.634, 18.198], [3.207, 0.61, 23.334], [10.089, 3.691, 12.823], [0.4, 7.6, 23.389], [3.302, 5.995, 19.282], [5.643, 7.606, 23.392], [4.432, 7.835, 19.324], [7.323, 0.681, 19.811], [8.461, 0.606, 23.352], [5.957, 7.483, 18.032], [4.498, 2.355, 22.964], [4.309, 3.578, 15.713], [3.246, 5.852, 21.372], [10.073, 2.414, 17.417], [1.834, 4.104, 21.856], [3.252, 9.366, 21.374], [7.748, 3.853, 15.569], [5.978, 9.358, 21.582], [3.329, 2.228, 19.256], [9.909, 5.707, 17.535], [3.203, 4.107, 23.33], [9.755, 2.351, 22.973], [0.718, 5.852, 21.573], [4.304, 0.286, 18.733], [8.458, 7.606, 23.347], [7.088, 4.106, 21.873], [0.4, 4.102, 23.391], [7.678, 0.569, 13.989], [3.25, 2.353, 21.373], [9.779, 0.545, 19.221], [3.204, 7.608, 23.324], [9.784, 7.56, 19.37], [0.632, 7.446, 17.887], [6.322, 0.785, 16.171], [9.752, 5.852, 22.972], [7.012, 9.379, 18.065], [8.457, 4.105, 23.347], [8.507, 9.363, 21.391], [3.107, 9.316, 19.295], [0.404, 0.603, 23.394], [7.308, 7.494, 19.767], [7.092, 0.607, 21.876], [2.242, 2.545, 17.593], [5.977, 2.356, 21.583], [7.088, 7.607, 21.874], [10.22, 10.271, 15.304], [4.371, 9.824, 13.925], [9.998, 4.073, 19.41], [2.214, 2.658, 13.236], [4.225, 7.12, 13.185], [2.142, 6.437, 11.731], [5.938, 4.055, 17.072], [9.675, 9.191, 17.467], [8.323, 1.818, 15.505], [10.654, 7.58, 15.843], [8.56, 5.94, 15.439], [0.803, 0.6, 17.47], [5.22, 8.261, 16.479], [8.623, 0.848, 12.053], [9.335, 5.303, 13.677], [8.159, 3.165, 12.102], [5.091, 2.63, 18.572], [6.238, 9.442, 14.964], [1.076, 4.106, 15.781], [1.262, 0.22, 13.692], [8.253, 8.344, 15.286], [7.371, 6.034, 17.513], [1.11, 4.798, 12.199]]}, "run_times": ["melt and quench of 2 cells with the learned potential PET-MAD, 64 runs (166 atoms): 2,301 to 6,951 s each on 4 vCPUs (AMD EPYC, Intel Xeon).", "r²SCAN relaxation in VASP, 128 runs (166 atoms): 1,410 to 22,341 s each on 16 vCPUs (AMD EPYC, Intel Xeon).", "HSE06 single point in VASP, 4 runs (166 atoms): 1,555 to 2,785 s each on 16 vCPUs (AMD EPYC, Intel Xeon)."]}